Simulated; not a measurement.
{"series": "The intrinsic stacking fault on (1 1 1) in fcc Ni(1−x)Cu(x)", "what_changes": "the composition", "about": "These values are gathered from the members' own records, and the series may have further members that aren't given here. A pair of members is compared in the methods that have both. The methods disagree on it if two put it in opposite orders, each by more than any stated margin, and it's otherwise too close to tell if one is within that margin. Signs are counted likewise. A percentage is null where the mean size is within the margin. Agreement between methods doesn't show that they're right.", "quantities": [{"quantity": "the fault's energy, in mJ/m²", "methods_and_checks": ["The changes from the pure host missed their check against six measured alloys, of Cu, Ag, Ni and Ge. All fell, as measured, but five fell too far, and the median error was 91% (19 mJ/m²). In Cu that can take the energy below zero, where the measured ones stay positive. The one semiconductor was GeSi, whose measured change is within its own error. Real alloys needn't be random."], "members": [{"member": "x = 0"}, {"member": "x = 0.167"}, {"member": "x = 0.333"}]}]}